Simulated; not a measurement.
{"formula": "CuTe", "space_group": "Pmmn", "property": "relaxed structure and ground state", "method": {"name": "RPBE", "program": "dft", "in_general": "The crystal is relaxed with density functional theory in a plane-wave PAW code, using RPBE, a GGA functional, with spin. DFT starts from a learned potential's guess (PET-MAD or PET-OMat) where that lies near the starting structure, and from the starting structure too where the guess goes far. A few collinear magnetic orders are tried wherever a moment survives, and the relaxation keeps the starting symmetry unless such an order lowers it. All this is at 0 K, for perfectly ordered crystals, without zero-point energy, spin–orbit coupling, a Hubbard U or long-range dispersion forces."}, "caution": "Some of these results are doubtful; see the notes after them.", "structure": {"origin_choice": 2, "cell": {"a": 3.294, "b": 4.097, "c": 9.518}, "sites": [["Cu", "2a", 0.25, 0.25, 0.029], ["Te", "2b", 0.25, 0.75, 0.2033]], "relaxed_in": "RPBE", "starting_structure": "a measured one from the Crystallography Open Database", "before_relaxation": {"space_group": "Pmmn", "origin_choice": 2, "cell": {"a": 3.155, "b": 4.092, "c": 6.956}, "sites": [["Cu", "2a", 0.25, 0.25, 0.0473], ["Te", "2b", 0.25, 0.75, 0.2787]]}}, "values": {"volume_Å3_per_atom": 32.11, "density_g_per_cm3": 4.94, "formation_energy_eV_per_atom": -0.084, "band_gap_eV": 0.0, "magnetic_order": "none"}, "measured": ["Measured at an unlisted temperature: a = 3.155 Å, b = 4.092 Å and c = 6.956 Å (Pertlik, Mineralogy and Petrology 71, 149, 2001; COD 1526237). The relaxed volume is 43.0% larger. In the measured cell, the relaxed fractional coordinates put the farthest atom 0.52 Å from its measured place. One Te atom's 2 nearest Te in the measured crystal lie at a mean of 3.15 Å, and in the relaxed one the same atoms lie at a mean of 3.29 Å. One Cu atom's 6 nearest Cu in the measured crystal lie at a mean of 2.83 Å, and in the relaxed one the same atoms lie at a mean of 2.89 Å. Either the calculation or the measurement may be at fault, since published coordinates are often much less sure than the cell."], "notes_on_the_results": {"notes": ["Relaxed CuTe: space group Pmmn, 4 atoms in the primitive cell, 32.11 Å³ per atom, 4.94 g/cm³", "Neighbours: Cu has 4 Te (2 at 2.64 and 2 at 2.76 Å) and 6 Cu (4 at 2.69 and 2 at 3.29 Å). Te has 4 Cu (2 at 2.64 and 2 at 2.76 Å).", "The strongest bonds, judged by their lengths, form layers, and the shortest contact between those is Te–Te at 6.23 Å.", "DFT ends in this structure from a learned potential's guess, which lay near the starting structure.", "Formation energy: −0.084 eV per atom, from fcc Cu (space group Fm-3m) and trigonal Te (space group P3_121).", "Magnetism: no moments. No lower state came from starting with parallel spins.", "Band gap (RPBE): none, so it is a metal. The density of states at the Fermi level, averaged over about 0.1 eV, is 0.38 per eV per atom."], "on_the_method": {"caveats": ["Its layers, chains or molecules are all but unbound in this functional, so its volume probably depends on where the relaxation stopped."]}}, "run_times": {"this_calculation": ["RPBE single point, 4 runs (4 atoms): from 3 s (252 k-points, light settings) to 6 s (252 k-points, spin-polarised, light settings) on 4 vCPUs (AMD EPYC), summing to 18 s.", "RPBE relaxation, 2 runs (4 atoms): 11 s (288 k-points, 9 steps) and 16 s (392 k-points, 13 steps) on 4 vCPUs (AMD EPYC).", "RPBE relaxation (4 atoms, 1,650 k-points, 7 steps): 41 s on 16 vCPUs (Intel Xeon).", "RPBE single point with band energies (4 atoms, 336 k-points, bands at 300 k-points): 8 s on 4 vCPUs (AMD EPYC).", "Together these used 14 vCPU-minutes."]}}